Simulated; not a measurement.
{"reaction": "[La(H₂O)₉]³⁺ + HPO₄²⁻ ⇌ [La(HPO₄)(H₂O)₇]⁺ + 2 H₂O", "what": "Binding of HPO₄²⁻, to give La(III) with 1 × phosphate, at a net charge of +1", "ligand": {"name": "phosphate", "as_a_neutral_molecule": "H₃PO₄", "SMILES_without_its_movable_protons,_and_with_its_donors_numbered": "[O-:1]P([O-:2])([O-:3])=[O:4]"}, "about": "An equilibrium in water at 25 °C and infinite dilution, of the sort that decides what wet etches, cleans and polishes dissolve and keep in solution. A complex here has one central atom, and is given in its lowest form found, with whatever number of bound waters that has. Ions and ligands are crossed to fill series, so many of these species would really precipitate, polymerise or react further, or form too slowly to be seen, and none of that is considered.", "series": ["Binding of HPO₄²⁻, to give M(III) with 1 × phosphate, at a net charge of +1", "Binding of L, with a charge of −2, to give La(III) with 1 × L, at a net charge of +1", "Binding of HPO₄²⁻, to give La(III) with n × phosphate, at a net charge of +3 − 2n"], "method": {"solvent": "There are two models of the water, both inside a continuum. The fuller one gives each solute 12 explicit outer waters, beyond any that are bound to its centre. The other has no outer waters. The continuum has no hydrogen bonds, and hydrates small or highly charged ions too weakly, so without outer waters a reaction that neutralises charge is often too favourable by many powers of ten.", "structures": "The learned potential OrbMol-v2, with a cheap continuum and corrections from DFT, searched the number of bound waters, the donors, the protons' places, the shape and the conformation. The lowest forms were then relaxed in B3LYP-D4 by PySCF, in C-PCM water with SMD's radii, with def2-SVP on H to F, def2-TZVP on heavier atoms (less the main groups' f functions), and diffuse functions on N, chalcogens and halogens. They were ranked by their free energy in ωB97M-V, the main method, less 8 kJ/mol for each bound water, which is our estimate of its gain from outer waters. The lowest was given outer waters, as were any close second and any likely form with one or two more bound waters, which may last only among outer ones. The lowest of those was then taken, by that method and the potential's vibrations, or by DFT's own where those were in doubt. It's used in every method. The model with no outer waters uses the form from which that cluster was begun, which needn't be its own lowest. Except under its clusters, a species is described below as it is with no outer waters.", "outer_waters": "The learned potential searched about 250 arrangements of the outer waters on that form, and B3LYP-D4 relaxed the whole of the likeliest cluster in which the solute keeps its protons and ligands. Its vibrations are from one-sided differences of DFT's forces, less the potential's estimate of their anharmonic error. A solute X has the chemical potential of X(H₂O)₁₂, less that of (H₂O)₁₂ at a twelfth of the liquid's concentration. One minimum so stands for the liquid's many arrangements. Bound waters may come off as it relaxes, which leaves more than 12 outer ones, and those further ones are subtracted at water's own chemical potential. The solute's conformation isn't searched again among the waters, so it may keep an inner hydrogen bond that they would really open. A free ligand, or an ion with only water's ligands, usually has the mean of two or three independent searches. Any CCSD(T) value with outer waters is ωB97M-V's, plus what CCSD(T) changes in the reaction without them, in which each proton is for this counted as H₃O⁺ less H₂O. There is none if a species has another form among the waters.", "free_energies": "All methods share the terms for nuclear motion: a rigid rotor with B3LYP-D4's unscaled harmonic vibrations, from differences of its forces, with Grimme's free-rotor entropy for modes under about 100 cm⁻¹. Small imaginary wavenumbers, which waters' nearly free turns often give, count as real. The terms include the spin's multiplicity and the symmetry number, which for a complex and its clusters is that of its donors on the nearest ideal polyhedron, halved if it's chiral and its ligand isn't. A linear complex has the whole molecule's, if that is larger. Other forms, conformers and orbital degeneracy aren't counted. Solutes are at 1 mol/L, and water is the pure liquid.", "stand_ins": "So it searched again, with a closed-shell element standing in for the centre, for the forms and outer waters of [La(H₂O)₉]³⁺, and for the forms and outer waters of [La(HPO₄)(H₂O)₈]⁺. DFT relaxed both results with the real element, and the second was taken if it was clearly lower or a new form.", "energies": "Final energies are single points by PySCF, in the def2-TZVPD basis with density fitting, in SMD's continuum of water at 25 °C, with SMD18's radii for Br and I and at least 2 Å for each metal. Elements past Kr have def2's scalar-relativistic core potentials, and there is no other relativity, no spin–orbit coupling and no counterpoise correction. The second continuum is C-PCM, with 1.2 times the van der Waals radii (1.32 Å for H, and at least 2.4 Å for metals) and no surface tensions. The values in a vacuum are on the same structures. There most ions with two or more negative charges don't bind their last electrons, which only the basis holds in.", "water": "With outer waters, a water molecule's chemical potential is the step from (H₂O)₁₂ to (H₂O)₁₃, by the means of about 16 searches of each. Without them, it's that of one molecule in the continuum, at 55.34 mol/L.", "properties": "Charges, spins and Wiberg's bond orders are of ωB97M-V's orbitals in SMD, in intrinsic atomic orbitals that are built on the free atoms' Hartree–Fock orbitals. The frontier levels are that calculation's too, where the lowest empty one is often a diffuse state, and the dipole is about the centre of mass.", "tests": "Of 464 species that were searched again with twice the starts, 13 came out over 14 kJ/mol lower with outer waters, which is 2.5 powers of ten in a constant, and 13 as much higher. The largest fall was 25 kJ/mol. Of 925 searches of outer waters on ions that had several, 1 ended over 25 kJ/mol above their middle one, or the lower of two. Such a stray is left out, but wouldn't be noticed in a complex with a ligand, which nearly always has only one. In 189 reactions with no outer waters, ωB97M-V/def2-QZVPPD was 2.9 kJ/mol from the main method on average (4.2% of their free energies' mean size). In 189 reactions with no outer waters, ωB97M-V by Psi4 was 0.9 kJ/mol from the main method on average (1.3% of their free energies' mean size).", "runs": "The runs below include those on rival forms, whose warnings needn't apply to the forms that are used."}, "results": [{"model": "with 12 outer waters", "equation": "[La(H₂O)₉]³⁺ + HPO₄²⁻ ⇌ [La(HPO₄)(H₂O)₇]⁺ + 2 H₂O", "known_error": "Against 553 binding constants that were measured, or follow from measured constants, ωB97M-V's values with 12 outer waters were 2.5 powers of ten off on average (50% of their mean size), with a mean error of +1.8. The other methods' average misses were: PBE0-D3(BJ) 3.3, r²SCAN-D4 2.9, CCSD(T) 2.5 (on 131). Between like-charged cases that differ only in the ion or the ligand, the 2741 changes were off by 67% of their measured mean size, and 92% of the 1754 of a power of ten or more had the right sign. Within one oxidation state, the 2708 changes were off by 67% of their measured mean size, and 92% of the 1736 of a power of ten or more had the right sign. The check of ωB97M-V, whose marks were 2 powers of ten, 50% and 85%, was missed. For the 270 with a ligand that we class, like this one, as binding by one donor, the mean error was +0.3, with a standard deviation of 1.9. For the 22 with this case's charges, the mean error was +1.6, with a standard deviation of 1.7. For the 10 with this ion, the mean error was +0.7, with a standard deviation of 3.6. For the 30 with this ligand, the mean error was −0.5, with a standard deviation of 2.0.", "scatter": "Independent searches of one solute's outer waters scatter by about 6 kJ/mol, which here is a standard deviation of about 1.4 in the value.", "log₁₀ K of binding": {"ωB97M-V": 4.5, "PBE0-D3(BJ)": 6.5, "r²SCAN-D4": 4.7}, "agreement": "The 3 methods agree in sign, and span 2.0, or 44% of ωB97M-V's value. They share the structures and the model of the water, whose errors aren't in that spread."}, {"model": "with no outer waters", "equation": "[La(H₂O)₉]³⁺ + HPO₄²⁻ ⇌ [La(HPO₄)(H₂O)₈]⁺ + H₂O", "known_error": "Against 553 binding constants that were measured, or follow from measured constants, ωB97M-V's values with no outer waters were 9.3 powers of ten off on average (185% of their mean size), with a mean error of +9.3. The other methods' average misses were: PBE0-D3(BJ) 10.0, r²SCAN-D4 10.1, LC-ωPBE-D3(BJ) 10.4, CCSD(T) 9.1 (on 188). Between like-charged cases that differ only in the ion or the ligand, the 2741 changes were off by 121% of their measured mean size, and 93% of the 1754 of a power of ten or more had the right sign. Within one oxidation state, the 2708 changes were off by 120% of their measured mean size, and 93% of the 1736 of a power of ten or more had the right sign. The check of ωB97M-V, whose marks were 2 powers of ten, 50% and 85%, was missed. For the 270 with a ligand that we class, like this one, as binding by one donor, the mean error was +6.9, with a standard deviation of 5.1. For the 22 with this case's charges, the mean error was +14.4, with a standard deviation of 6.3. For the 10 with this ion, the mean error was +6.9, with a standard deviation of 5.5. For the 30 with this ligand, the mean error was +6.5, with a standard deviation of 3.8.", "log₁₀ K of binding": {"ωB97M-V": 11.1, "PBE0-D3(BJ)": 12.2, "r²SCAN-D4": 12.7, "LC-ωPBE-D3(BJ)": 11.1}, "agreement": "The 4 methods agree in sign, and span 1.6, or 14% of ωB97M-V's value. They share the structures and the model of the water, whose errors aren't in that spread.", "in_another_continuum": {"ωB97M-V in C-PCM": 21.9}}], "free_energy's_parts_kJ_per_mol": {"ωB97M-V energy in a vacuum": -2296.7, "ωB97M-V SMD solvation": 2185.4, "B3LYP-D4 nuclear motion, with spin and symmetry": 48.0, "total with no outer waters": -63.2, "ωB97M-V change to the model with outer waters": 37.5, "total with 12 outer waters": -25.7}, "species": [{"species": "[La(H₂O)₉]³⁺", "spin": "singlet", "coordination_number": 9, "shape": "tricapped trigonal prismatic", "bonds_to_the_centre": [{"donor": "H₂O", "B3LYP-D4_lengths_Å": [2.641, 2.646, 2.65, 2.651, 2.655, 2.655, 2.656, 2.662, 2.664], "ωB97M-V_bond_orders": [0.26, 0.25, 0.25, 0.25, 0.25, 0.25, 0.24, 0.24, 0.24]}], "ωB97M-V_charges_e": {"La": 1.75, "H₂O, on average": 0.14}, "most_positive_proton": {"on": "O", "ωB97M-V_charge_e": 0.426, "B3LYP-D4_bond_length_Å": 0.97}, "ωB97M-V_levels_eV": {"highest filled": -12.187, "lowest empty": 0.184}, "ωB97M-V_dipole_D": 1.79, "ωB97M-V_SMD_solvation_energy_kJ_per_mol": -1807.2, "B3LYP-D4_zero_point_energy_kJ_per_mol": 554.2, "symmetry_number": 6, "searched": {"relaxations by the learned potential": 528, "constitutions ranked by DFT": 21, "forms that DFT began to relax": 13}, "other_forms": [{"form": "[La(H₂O)₈]³⁺", "spin": "singlet", "shape": "square antiprismatic", "donors": {"H₂O": 8}, "free_energy_above_it_with_no_outer_waters_kJ_per_mol": {"ωB97M-V": 7.3, "PBE0-D3(BJ)": 3.0, "r²SCAN-D4": 10.3, "LC-ωPBE-D3(BJ)": 1.9}}, {"form": "[La(H₂O)₁₀]³⁺", "spin": "singlet", "shape": "bicapped square antiprismatic", "donors": {"H₂O": 10}, "free_energy_above_it_with_no_outer_waters_kJ_per_mol": {"ωB97M-V": 26.3, "PBE0-D3(BJ)": 30.6, "r²SCAN-D4": 25.0, "LC-ωPBE-D3(BJ)": 33.5}}], "forms_compared_with_outer_waters": {"about": "Each is from its own search, and as DFT left it. Their free energies are by ωB97M-V and the learned potential's vibrations, and are unsure by about 10 kJ/mol. ", "forms": [{"form": "[La(H₂O)₉]³⁺", "spin": "singlet", "shape": "capped square antiprismatic", "donors": {"H₂O": 9}, "free_energy_kJ_per_mol": 0}, {"form": "[La(H₂O)₈]³⁺", "spin": "singlet", "shape": "dodecahedral", "donors": {"H₂O": 8}, "free_energy_kJ_per_mol": 6}]}, "its_clusters_with_outer_waters": [{"hydrogen_bonds_given_to_the_outer_waters": 17, "hydrogen_bonds_taken_from_them": 7, "ωB97M-V_charge_on_them_e": 0.63, "B3LYP-D4_bonds_to_the_centre_Å": {"H₂O": [2.608, 2.65, 2.668, 2.682, 2.689, 2.706, 2.726, 2.734, 2.77]}, "ωB97M-V_chemical_potential_less_that_with_no_outer_waters_kJ_per_mol": 7.0}, {"hydrogen_bonds_given_to_the_outer_waters": 17, "hydrogen_bonds_taken_from_them": 4, "ωB97M-V_charge_on_them_e": 0.75, "B3LYP-D4_bonds_to_the_centre_Å": {"H₂O": [2.608, 2.616, 2.645, 2.663, 2.668, 2.675, 2.704, 2.715, 2.719]}, "ωB97M-V_chemical_potential_less_that_with_no_outer_waters_kJ_per_mol": -7.0}]}, {"species": "HPO₄²⁻", "spin": "singlet", "the_ligands'_movable_protons_are_on": {"phosphoryl O": 1}, "most_positive_proton": {"on": "O", "ωB97M-V_charge_e": 0.405, "B3LYP-D4_bond_length_Å": 0.97}, "ωB97M-V_most_negative_donor's_charge_e": -1.22, "ωB97M-V_levels_eV": {"highest filled": -8.876, "lowest empty": 1.12}, "ωB97M-V_dipole_D": 5.08, "ωB97M-V_SMD_solvation_energy_kJ_per_mol": -1017.7, "B3LYP-D4_zero_point_energy_kJ_per_mol": 65.9, "symmetry_number": 1, "searched": {"relaxations by the learned potential": 176, "constitutions ranked by DFT": 1, "forms that DFT began to relax": 3}, "its_clusters_with_outer_waters": [{"hydrogen_bonds_given_to_the_outer_waters": 1, "hydrogen_bonds_taken_from_them": 10, "ωB97M-V_charge_on_them_e": -0.66, "ωB97M-V_chemical_potential_less_that_with_no_outer_waters_kJ_per_mol": -61.8}, {"hydrogen_bonds_given_to_the_outer_waters": 1, "hydrogen_bonds_taken_from_them": 8, "ωB97M-V_charge_on_them_e": -0.56, "ωB97M-V_chemical_potential_less_that_with_no_outer_waters_kJ_per_mol": -60.8}, {"hydrogen_bonds_given_to_the_outer_waters": 1, "hydrogen_bonds_taken_from_them": 10, "ωB97M-V_charge_on_them_e": -0.68, "ωB97M-V_chemical_potential_less_that_with_no_outer_waters_kJ_per_mol": -68.3}]}, {"species": "[La(HPO₄)(H₂O)₈]⁺", "spin": "singlet", "coordination_number": 9, "shape": "capped square antiprismatic", "bonds_to_the_centre": [{"donor": "phosphoryl O of HPO₄", "B3LYP-D4_lengths_Å": [2.531], "ωB97M-V_bond_orders": [0.36]}, {"donor": "H₂O", "B3LYP-D4_lengths_Å": [2.649, 2.651, 2.66, 2.672, 2.679, 2.7, 2.705, 2.724], "ωB97M-V_bond_orders": [0.26, 0.24, 0.24, 0.24, 0.24, 0.23, 0.21, 0.22]}], "ωB97M-V_charges_e": {"La": 1.7, "HPO₄": -1.5, "H₂O, on average": 0.1}, "the_ligands'_movable_protons_are_on": {"phosphoryl O": 1}, "most_positive_proton": {"on": "O", "ωB97M-V_charge_e": 0.426, "B3LYP-D4_bond_length_Å": 0.97}, "ωB97M-V_levels_eV": {"highest filled": -9.742, "lowest empty": 0.312}, "ωB97M-V_dipole_D": 29.86, "ωB97M-V_SMD_solvation_energy_kJ_per_mol": -608.6, "B3LYP-D4_zero_point_energy_kJ_per_mol": 575.9, "symmetry_number": 1, "searched": {"relaxations by the learned potential": 1320, "constitutions ranked by DFT": 183, "forms that DFT began to relax": 25}, "other_forms": [{"form": "[La(HPO₄)(H₂O)₇]⁺", "spin": "singlet", "shape": "tricapped trigonal prismatic", "donors": {"phosphoryl O of HPO₄": 2, "H₂O": 7}, "the_ligands'_movable_protons_are_on": {"phosphoryl O": 1}, "free_energy_above_it_with_no_outer_waters_kJ_per_mol": {"ωB97M-V": -4.7, "PBE0-D3(BJ)": -3.1, "r²SCAN-D4": 0.3, "LC-ωPBE-D3(BJ)": -6.6}}, {"form": "[La(HPO₄)(H₂O)₇]⁺", "spin": "singlet", "shape": "dodecahedral", "donors": {"phosphoryl O of HPO₄": 1, "H₂O": 7}, "the_ligands'_movable_protons_are_on": {"phosphoryl O": 1}, "free_energy_above_it_with_no_outer_waters_kJ_per_mol": {"ωB97M-V": 0.0, "PBE0-D3(BJ)": -2.8, "r²SCAN-D4": 3.5, "LC-ωPBE-D3(BJ)": -4.7}}], "B3LYP-D4_harmonic_wavenumbers_cm⁻¹": "43i 46 53 59 68 73 74 82 90 94 99 103 114 118 127 133 134 144 150 151 170 176 193 196 202 215 216 228 233 236 244 252 255 274 275 286 304 330 351 352 361 363 379 393 402 412 423 461 484 500 512 522 531 638 777 808 866 900 962 1001 1041 1096 1560 1566 1566 1570 1574 1598 1607 1611 3220 3319 3365 3557 3754 3759 3760 3762 3768 3810 3810 3812 3814 3835 3837 3839 3841", "B3LYP-D4_atoms_Å": "La 0.000 0.000 0.000; O 1.805 1.769 0.138; P 2.571 2.045 1.446; O 3.590 0.951 1.716; O 3.352 3.463 1.266; O 1.592 2.305 2.589; O -0.670 -2.450 0.760; O 0.309 -0.139 2.658; O 2.310 -1.228 0.665; O -0.980 1.839 -1.653; O -1.018 -1.257 -2.098; O -2.631 -0.061 0.460; O 1.701 0.264 -2.086; O -0.842 2.243 1.297; H -3.142 0.639 0.025; H 2.872 -0.499 1.050; H -0.412 -1.372 -2.847; H 2.184 0.914 -1.531; H -0.038 2.432 1.844; H -1.393 2.528 -1.108; H 0.910 -0.849 2.930; H -0.182 -2.797 1.524; H 4.058 3.425 0.600; H -1.552 2.068 1.934; H -3.071 -0.888 0.209; H 0.794 0.704 2.848; H -1.677 1.537 -2.256; H 2.799 -1.543 -0.110; H -0.590 -3.136 0.078; H 2.314 -0.477 -2.207; H -1.408 -2.133 -1.948", "forms_compared_with_outer_waters": {"about": "Each is from its own search, and as DFT left it. Their free energies are by ωB97M-V and the learned potential's vibrations, and are unsure by about 10 kJ/mol. ", "forms": [{"form": "[La(HPO₄)(H₂O)₇]⁺", "spin": "singlet", "shape": "square antiprismatic", "donors": {"phosphoryl O of HPO₄": 1, "H₂O": 7}, "the_ligands'_movable_protons_are_on": {"phosphoryl O": 1}, "free_energy_kJ_per_mol": 0}, {"form": "[La(HPO₄)(H₂O)₇]⁺", "spin": "singlet", "shape": "capped square antiprismatic", "donors": {"phosphoryl O of HPO₄": 2, "H₂O": 7}, "the_ligands'_movable_protons_are_on": {"phosphoryl O": 1}, "free_energy_kJ_per_mol": 15}]}, "its_clusters_with_outer_waters": [{"its_form_in_this_cluster": {"form": "[La(HPO₄)(H₂O)₇]⁺", "spin": "singlet", "shape": "square antiprismatic", "donors": {"phosphoryl O of HPO₄": 1, "H₂O": 7}, "the_ligands'_movable_protons_are_on": {"phosphoryl O": 1}}, "hydrogen_bonds_given_to_the_outer_waters": 11, "hydrogen_bonds_taken_from_them": 8, "ωB97M-V_charge_on_them_e": 0.31, "B3LYP-D4_bonds_to_the_centre_Å": {"phosphoryl O of HPO₄": [2.479], "H₂O": [2.6, 2.62, 2.638, 2.64, 2.667, 2.709, 2.714]}, "ωB97M-V_chemical_potential_less_that_with_no_outer_waters_kJ_per_mol": -35.1}], "the_first_cluster's_B3LYP-D4_atoms_Å": "La 0.000 0.000 0.000; O 2.151 0.960 0.774; P 3.177 0.390 1.769; O 3.566 -1.039 1.357; O 4.491 1.313 1.692; O 2.678 0.491 3.200; O -0.749 -3.549 1.214; O 0.162 -0.572 2.600; O 1.443 -2.207 0.073; O -1.315 1.475 -1.690; O -0.977 -1.760 -1.821; O -2.208 -1.255 0.943; O 1.593 0.264 -2.088; O -0.694 2.160 1.311; H -2.839 -1.403 0.204; H 2.232 -1.911 0.594; H -0.421 -1.766 -2.645; H 2.482 -0.090 -1.843; H -0.122 2.333 2.100; H -2.277 1.497 -1.427; H 0.185 -1.497 2.934; H -0.433 -3.578 2.142; H 4.833 1.452 0.768; H -1.591 1.960 1.659; H -1.801 -2.139 1.134; H 0.991 -0.176 2.953; H -1.300 1.168 -2.609; H 1.803 -2.540 -0.780; H 0.026 -3.172 0.742; H 1.297 -0.293 -2.842; H -0.880 -2.649 -1.445; O 5.197 1.733 -0.902; H 5.951 2.288 -1.153; H 4.377 2.248 -1.119; O 3.217 -2.995 3.189; H 3.595 -3.795 2.794; H 3.377 -2.275 2.521; O 2.683 -2.928 -2.334; H 3.364 -2.240 -2.154; H 3.163 -3.766 -2.409; O 1.005 2.637 3.425; H 0.575 2.586 4.291; H 1.643 1.876 3.408; O -3.192 1.120 1.883; H -2.901 0.184 1.791; H -3.773 1.152 2.658; O 2.700 2.779 -1.134; H 2.304 2.270 -1.864; H 2.492 2.200 -0.355; O -3.875 1.344 -0.837; H -3.754 1.343 0.138; H -3.964 0.393 -1.069; O 0.766 -1.680 -3.847; H 0.668 -1.803 -4.821; H 1.486 -2.272 -3.533; O 0.544 -3.135 3.624; H 0.380 -3.270 4.569; H 1.532 -3.141 3.509; O 0.406 -1.914 -6.561; H 0.015 -2.757 -6.840; H 1.229 -1.847 -7.071; O -3.654 -1.364 -1.442; H -4.236 -2.067 -1.766; H -2.759 -1.544 -1.815; O 4.096 -0.798 -1.350; H 3.964 -0.955 -0.382; H 4.652 0.008 -1.387"}], "run_times": ["a search by a learned potential (OrbMol-v2, with a cheap continuum), with single points by B3LYP-D4 in C-PCM water in PySCF, 3 runs (3 to 31 atoms): 18 to 610 s each on 8 vCPUs (AMD EPYC).", "relaxation of the likeliest forms by B3LYP-D4 in C-PCM water, in PySCF, 7 runs (25 to 31 atoms): 207 to 1,680 s each on 8 vCPUs (AMD EPYC, Intel Xeon).", "a search by a learned potential (OrbMol-v2, with a cheap continuum), with single points and forces by B3LYP-D4 in C-PCM water in PySCF (31 atoms): 472 s on 8 vCPUs (AMD EPYC).", "a search by a learned potential (OrbMol-v2, with a cheap continuum and a closed-shell stand-in for the centre), with single points by B3LYP-D4 in C-PCM water in PySCF (28 atoms): 480 s on 8 vCPUs (AMD EPYC).", "a search by a learned potential (OrbMol-v2, with a cheap continuum and a closed-shell stand-in for the centre), with single points and forces by B3LYP-D4 in C-PCM water in PySCF (31 atoms): 455 s on 8 vCPUs (Intel Xeon).", "relaxation of the likeliest forms by B3LYP-D4 in C-PCM water, in PySCF, 2 runs (3 to 6 atoms): 17 to 89 s each on 4 vCPUs (AMD EPYC, Intel Xeon).", "vibrations by B3LYP-D4 in C-PCM water, in PySCF, 2 runs (3 to 6 atoms): 5 to 32 s each on 4 vCPUs (AMD EPYC).", "def2-TZVPD single points in PySCF, in four functionals in SMD water, and in ωB97M-V also in C-PCM and a vacuum, 8 runs (3 to 28 atoms): 11 to 1,133 s each on 4 vCPUs (AMD EPYC, Intel Xeon).", "def2-TZVPD single points in PySCF, with no result as it ran out of memory, 2 runs: 41 to 49 s each on 4 vCPUs (AMD EPYC, Intel Xeon).", "def2-TZVPD single points in PySCF, in four functionals in SMD water, and in ωB97M-V also in C-PCM and a vacuum, 6 runs (28 to 31 atoms): 664 to 1,125 s each on 8 vCPUs (AMD EPYC, Intel Xeon).", "vibrations by B3LYP-D4 in C-PCM water, in PySCF, 6 runs (25 to 31 atoms): 797 to 1,428 s each on 16 vCPUs (AMD EPYC, Intel Xeon).", "a search of outer waters by a learned potential (OrbMol-v2, with a cheap continuum), 9 runs (42 to 67 atoms): 477 to 1,574 s each on 32 vCPUs (AMD EPYC, Intel Xeon).", "relaxation with outer waters by B3LYP-D4 in C-PCM water, in PySCF, 11 runs (42 to 64 atoms): 444 to 1,263 s each on 16 vCPUs (AMD EPYC, Intel Xeon).", "a search of outer waters by a learned potential (OrbMol-v2, with a cheap continuum), with a closed-shell stand-in for the centre, 6 runs (61 to 67 atoms): 1,634 to 3,139 s each on 32 vCPUs (AMD EPYC).", "def2-TZVPD single points in PySCF, in three functionals in SMD water, 6 runs (61 to 67 atoms): 777 to 1,617 s each on 32 vCPUs (AMD EPYC, Intel Xeon).", "vibrations with outer waters by B3LYP-D4 in C-PCM water, in PySCF, 13 runs (42 to 67 atoms): 1,220 to 4,263 s each on 32 vCPUs (AMD EPYC, Intel Xeon).", "def2-TZVPD single points in PySCF, in three functionals in SMD water, 3 runs (42 atoms): 458 to 508 s each on 16 vCPUs (AMD EPYC).", "a search by a learned potential (OrbMol-v2, with a cheap continuum), with single points by B3LYP-D4 in C-PCM water in PySCF (31 atoms): 1,211 s on 16 vCPUs (AMD EPYC).", "relaxation of the likeliest forms by B3LYP-D4 in C-PCM water, in PySCF, 4 runs (28 to 31 atoms): 466 to 1,899 s each on 16 vCPUs (AMD EPYC, Intel Xeon).", "a search by a learned potential (OrbMol-v2, with a cheap continuum), with single points and forces by B3LYP-D4 in C-PCM water in PySCF, 2 runs (31 to 34 atoms): 952 to 1,084 s each on 16 vCPUs (AMD EPYC).", "a search by a learned potential (OrbMol-v2, with a cheap continuum and a closed-shell stand-in for the centre), with single points by B3LYP-D4 in C-PCM water in PySCF (31 atoms): 754 s on 16 vCPUs (AMD EPYC).", "a search by a learned potential (OrbMol-v2, with a cheap continuum and a closed-shell stand-in for the centre), with single points and forces by B3LYP-D4 in C-PCM water in PySCF, 2 runs (31 atoms): 1,033 to 1,324 s each on 16 vCPUs (AMD EPYC).", "vibrations by B3LYP-D4 in C-PCM water, in PySCF, 2 runs (31 atoms): 1,238 to 1,246 s each on 32 vCPUs (AMD EPYC).", "relaxation with outer waters by B3LYP-D4 in C-PCM water, in PySCF, 4 runs (64 to 67 atoms): 967 to 1,261 s each on 32 vCPUs (AMD EPYC)."]}